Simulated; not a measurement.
{"formula": "Dy2O3", "space_group": "Ia-3", "property": "relaxed structure and ground state", "method": {"name": "B3LYP", "program": "our DFT code", "in_general": "The crystal is relaxed with density functional theory in our DFT code, a plane-wave PAW code, using B3LYP, a hybrid functional that was fitted to molecules, with a fifth of exact exchange, with spin. DFT starts from a learned potential's guess (PET-MAD or PET-OMat) where that lies near the starting structure, and from the starting structure too where the guess goes far. A few collinear magnetic orders are tried wherever a moment survives, and the relaxation keeps the starting symmetry unless such an order lowers it. All this is at 0 K, for perfectly ordered crystals, without zero-point energy, spin–orbit coupling, a Hubbard U or long-range dispersion forces. Here r²SCAN relaxes each crystal first and searches its magnetic orders. B3LYP then relaxes it again on a coarser k-mesh, and its energy is corrected to the usual mesh by the change that r²SCAN shows between the two. In HSE06, where we tested it, that leaves an error of about 2 meV per atom in an insulator, and up to 20 in a metal. Where both functionals give a crystal no moments and a gap of over 0.15 eV, and r²SCAN shows that the coarser mesh displaces its structure, that is corrected in the same way.", "caveats": ["Holding 4f in the core can leave false steps in formation energy against La and Lu, which keep it in the valence. We haven't measured them in B3LYP. A frozen 4f shell overstates the lanthanides' contraction. In our r²SCAN tests against measured cells, insulators' volumes were typically 2% too large with Pr or Nd and 1 to 2% too small with Dy to Tm, against 0.5% too large with Y, La or Lu.", "Our PAW files hold the 4f electrons of Dy in the core, as those of a trivalent ion, so its 4f moments and levels are left out unless a method treats that shell by name."]}, "notes": ["Dy is calculated as trivalent, with its 4f electrons held in the core, so their moment and levels are left out. Its PAW file is pslibrary's, regenerated by Quantum ESPRESSO 7.5's atomic code with an added f projector that was set by agreement with VASP.", "Holding 4f in the core can leave false steps in formation energy against La and Lu, which keep it in the valence. We haven't measured them in B3LYP. A frozen 4f shell overstates the lanthanides' contraction. In our r²SCAN tests against measured cells, insulators' volumes were typically 2% too large with Pr or Nd and 1 to 2% too small with Dy to Tm, against 0.5% too large with Y, La or Lu."], "structure": {"cell": {"a": 10.693}, "sites": [["Dy", "8a", 0, 0, 0], ["Dy", "24d", 0.2822, 0, 0.25], ["O", "48e", 0.0987, 0.141, 0.6296]], "relaxed_in": "B3LYP", "starting_structure": "a calculated one from the Materials Project", "before_relaxation": {"space_group": "Ia-3", "cell": {"a": 10.665}, "sites": [["Dy", "8a", 0, 0, 0], ["Dy", "24d", 0.2821, 0, 0.25], ["O", "48e", 0.0989, 0.1411, 0.6293]]}}, "values": {"volume_Å3_per_atom": 15.28, "density_g_per_cm3": 8.11, "formation_energy_eV_per_atom": -3.915, "band_gap_eV": 5.78, "least_direct_gap_eV": 5.8, "magnetic_order_without_4f_moments": "none"}, "notes_on_the_results": {"notes": ["Relaxed Dy₂O₃: space group Ia-3, 40 atoms in the primitive cell, 15.28 Å³ per atom, 8.11 g/cm³", "Neighbours: Dy1 has 6 O at 2.30 Å [DyO₆ octahedron, angles 80 to 100°]. Dy2 has 6 O (2 at 2.27, 2 at 2.28 and 2 at 2.36 Å). O has 4 Dy at 2.27 to 2.36 Å. The shortest Dy–Dy distance is 3.55 Å.", "Formation energy: −3.915 eV per atom, from hcp Dy (space group P6_3/mmc, with weak antiferromagnetic 5d moments in B3LYP) and O₂ molecules.", "Magnetism: no moments. Dy's 4f moment is left out, since its 4f electrons are held in the core.", "r²SCAN had relaxed the crystal to 14.88 Å³ per atom.", "Band gap (B3LYP): 5.78 eV, indirect, from a point near k = (0.5, 0, 0) to Γ. At their nearest, the two edges' k-points lie 0.29 Å⁻¹ apart. The least direct gap is 5.80 eV, at Γ. On this structure r²SCAN's gap is 4.38 eV, and its least direct gap is 4.40 eV. Here k is in the reciprocal axes of the conventional cell."]}, "run_times": {"this_calculation": ["The learned potential PET-OMat, first guess at the structure, which DFT may not use (40 atoms): 10 s on 4 vCPUs (Intel Xeon).", "Our DFT code, r²SCAN single point, 3 runs (40 atoms): from 6 s to 7 s (both of those: 4×4×4 k-mesh) on 16 vCPUs (AMD EPYC), summing to 20 s.", "Our DFT code, r²SCAN single point (40 atoms, 2×2×2 k-mesh): 9 s on 4 vCPUs (AMD EPYC).", "Our DFT code, r²SCAN relaxation (40 atoms, 3×3×3 k-mesh, 6 steps): 13 s on 16 vCPUs (AMD EPYC).", "Our DFT code, B3LYP relaxation (40 atoms, 2×2×2 k-mesh, 5 steps): 7.4 min on 16 vCPUs (AMD EPYC).", "Our DFT code, r²SCAN single point with band energies, 2 runs (40 atoms, 3×3×3 k-mesh): 8 s (bands at 12 k-points) and 13 s (bands at 26 k-points) on 16 vCPUs (AMD EPYC).", "Our DFT code, B3LYP single point with band energies (40 atoms, 2×2×2 k-mesh, bands at 1 k-point): 85 s on 16 vCPUs (AMD EPYC).", "Together these used 2.6 vCPU-hours."]}}